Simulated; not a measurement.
{"what": "Modifying a surface, as before an etch: NH₂ replaced by Br, on β-Si₃N₄(10-10) with 4.5 NH₂ and 4.5 NH per nm²", "coverage": "6 exchanges in the cell, which is 4.5 per nm², or 1 for each (1×1) cell of the unreconstructed face", "series": "The coverage changes, through 1, 2, 4 and 6 in the cell.", "method": "Plane-wave PAW DFT in our DFT code, with a smooth cutoff centred on 570 eV, a Γ-centred 2×2 mesh, a dipole correction, and Gaussian smearing of 0.02 eV, extrapolated to zero. Slabs and gases were relaxed in r²SCAN+rVV10. RPBE, rev-vdW-DF2 and HSE06 are single points on the r²SCAN+rVV10 structures and lattice, and of those only rev-vdW-DF2 has dispersion. The cell keeps the untreated lattice, so a modified layer can be strained. Energies have no zero-point, thermal or spin–orbit terms, and none is a barrier. Each slab's energy had a search for lower electronic states, spin-polarised ones included (a lighter one in HSE06). Each gas is the lowest of a few shapes, in each functional's own lowest spin, which needn't be the measured ground state.", "starting_surface": "H₃₀N₅₄Si₃₆, over 132.4 Å². The slab was cut from the bulk crystal, with six planes of Si. Its lowest layers are held at the bulk's places, and their cut bonds are capped with H. Its top was annealed with the learned potential PET-MAD-S 1.6, and r²SCAN+rVV10 then chose among several forms.", "search": "Basin hopping with short anneals, on the learned potentials PET-MAD-XS and PET-MAD-S (1.6), which have no spin, tried 11,405 structures, with the added atoms on the surface, in its bonds and beneath it. The lowest structures from other starting surfaces and with other added elements were also tried here, first on a learned potential. The surface's own atoms could move, but none was added or lost beyond the exchange, which fixes only the net composition. A structure didn't count if a molecule had come off (but for a hydride that hydrogen bonds hold), if two like added atoms had bonded, if one lay among the held atoms, or if it stood over 6 Å above the starting top. DFT calculated 10 of them and relaxed 3, with PET-MAD-S choosing the optimiser's steps. The lowest in this cell needn't be the real surface's form, nor one that it can reach.", "known_errors": "This surface's values haven't been checked against measurements. On elemental metals, r²SCAN+rVV10 overbound 14 measured adatoms by a mean 12% of their bonds (0.41 eV), and RPBE erred by 5%. Against nine measured enthalpies of reactions among main-group gases, the bare electronic energies were off by a mean 2% (0.16 eV) in r²SCAN+rVV10, 8% in RPBE, 5% in rev-vdW-DF2 and 2% in HSE06. Against four of tungsten's fluorides, which also lack spin–orbit coupling, r²SCAN+rVV10 overbound by a mean 7% (0.9 eV). Removal energies haven't been checked against measurements, and aren't etch rates. They can jump by several eV between coverages, with how well the hole heals. Of about 1,600 whose remaining atoms another calculation also reached, a fifth were over 10% lower with the rest in its lowest known form. RPBE's removal energies can be far below the others'. In one test each on Si, TiN and HfO₂, relaxing the slabs in RPBE at its own volume raised them by 1, 5 and 19% (up to 0.65 eV), which closed under a fifth of that difference. A second search, twice as hard and from another seed, ended over 0.05 eV a cell above or below the first in 3 of 78 plain overlayers, and in 33 of 76 rebuilt layers. Those 33 differed by a median 3% of the mean reaction energy (0.04 eV), and four by over 10%. On the same structures and one k-point, VASP differed from our DFT code by a mean 0.7% in both 173 reaction energies (0.01 eV) and 100 removal energies (0.03 eV).", "lowest_structure_in_r²SCAN+rVV10": "The added atoms lie on the surface, and break none of its back bonds.", "reaction_energies_eV (negative is downhill)": [{"reaction": "NH₂(surface) + HBr(g) → Br(surface) + NH₃(g)", "mean_from_the_starting_surface": {"r²SCAN+rVV10": 0.0, "RPBE": -0.01, "rev-vdW-DF2": -0.02, "HSE06": 0.03}, "methods_on_its_sign": "too near zero to tell", "mean_from_4_to_6_in_the_cell": {"r²SCAN+rVV10": 0.11, "RPBE": 0.11, "rev-vdW-DF2": 0.08, "HSE06": 0.15}}, {"reaction": "NH₂(surface) + 1/2 Br₂(g) → Br(surface) + 1/2 N₂(g) + H₂(g)", "mean_from_the_starting_surface": {"r²SCAN+rVV10": 0.47, "RPBE": 0.32, "rev-vdW-DF2": 0.38, "HSE06": 0.59}, "methods_on_its_sign": "they agree"}], "the_modified_layer": {"about": "All in r²SCAN+rVV10, as means over each group. For the surface's own atoms, two numbers are the values before and after the modification. Bonds are judged by distance. A back bond joins two of the starting surface's atoms, other than H and terminal groups, and counts as broken once it's 25% longer or another atom has gone into it. ICOHP (more negative for a stronger covalent bond, and not a bond energy) and the bond order ICOBI come from our DFT code's own, still provisional projection, and compare only between bonds of the same elements. Bader's charges are left out where their basins are in doubt. Löwdin's depend on the projection, and show only trends.", "added_atoms": [{"atoms": "6 Br, bonded to 1 Si", "height_over_those_Å": 2.15, "Bader_charge_e": -0.72, "Löwdin_charge_e": -0.22, "Br–Si": {"length_Å": 2.255, "ICOHP_eV": -6.32, "ICOBI": 0.85}}], "lowest_and_highest_added_atom_over_the_starting_top_Å": [-0.2, -0.03], "mean_distance_to_the_nearest_like_added_atom_Å": {"Br": 3.27}, "the_surface's_atoms": [{"atoms": "6 Si, bonded to 1 Br of the added atoms", "rise_Å": -0.03, "Bader_charge_e": [3.21, 3.1], "change_of_Löwdin_charge_e": -0.15, "back_bonds_an_atom": {"before": 3.0, "kept": 3.0}, "kept_back_bonds": {"to": "N", "length_Å": [1.733, 1.722], "ICOHP_eV": [-8.15, -8.1], "ICOBI": [0.793, 0.812]}}], "broken_back_bonds_in_the_cell": 0}, "levels_eV": {"about": "The edges are the highest filled and lowest empty levels on the mesh, from the vacuum over the top face. The whole slab's are often states of its untreated back, so the upper half's take only levels with a third or more of their weight above about the starting slab's middle, and can jump by 1 eV or more as a level crosses that share. They are a thin slab's, which may be surface states, and aren't the bulk's ionisation energy or electron affinity.", "edges": {"r²SCAN+rVV10": {"before": {"whole_slab": [-4.79, -0.71], "upper_half": [-4.79, -0.71]}, "after": {"whole_slab": [-6.24, -1.82], "upper_half": [-6.24, -1.82]}}, "HSE06": {"before": {"whole_slab": [-5.43, -0.76], "upper_half": [-5.43, -0.76]}, "after": {"whole_slab": [-6.9, -1.59], "upper_half": [-6.9, -1.59]}}}, "rise_of_the_vacuum_level_over_the_held_atoms'_potential": {"r²SCAN+rVV10": 1.68, "RPBE": 1.62, "rev-vdW-DF2": 1.58, "HSE06": 1.68}}, "other_structures": {"others_that_r²SCAN+rVV10_relaxed_to_within_0.01_to_0.2_eV_a_cell": 1, "some_with_other_sites_or_bonds (which needn't be the next lowest)": [{"r²SCAN+rVV10_energy_above_this_one_eV_a_cell": 1.72, "added_atoms": "6 Br bonded to 1 Si. Broken bonds of the surface's own: 2. New ones: 1."}]}, "structure": {"about": "Relaxed in r²SCAN+rVV10, in Cartesian Å, and without its 60 deepest atoms.", "cell": [[11.558, 0.0, 0.0], [-1.572, 11.451, 0.0], [0.0, 0.0, 29.0]], "added": ["Br 3.97 7.84 11.04", "Br 8.35 4.03 11.04", "Br 1.18 0.22 11.04", "Br 5.18 4.81 10.87", "Br 0.80 8.63 10.87", "Br 9.56 0.99 10.87"], "others": ["H 9.10 7.04 9.29", "H 4.73 10.86 9.29", "H 1.92 3.22 9.29", "H 6.92 8.95 9.29", "H 4.12 1.31 9.29", "H -0.26 5.13 9.29", "Si 3.56 7.38 8.86", "Si 7.94 3.57 8.86", "Si -0.81 11.20 8.86", "Si 5.67 5.38 8.76", "Si 1.29 9.20 8.76", "Si 10.05 1.57 8.76", "N 5.16 6.97 8.34", "N 2.93 8.90 8.34", "N 9.53 3.15 8.34", "N 7.31 5.09 8.34", "N 0.78 10.78 8.34", "N 0.13 1.27 8.34", "N 9.16 7.18 8.29", "N 4.78 11.00 8.29", "N 1.98 3.36 8.29", "N 6.97 9.08 8.29", "N 4.17 1.45 8.29", "N -0.21 5.27 8.29", "N 9.67 9.98 8.24", "N 6.86 2.35 8.24", "N 2.49 6.16 8.24", "N 4.67 4.24 8.00", "N 0.29 8.06 8.00", "N 9.04 0.43 8.00", "Si 10.19 8.39 7.67", "Si 7.39 0.75 7.67", "Si 3.01 4.57 7.67", "Si 8.02 10.28 7.67", "Si 5.21 2.65 7.67", "Si 0.84 6.46 7.67", "Si 6.07 8.03 7.30", "Si 3.87 9.94 7.30", "Si 8.25 6.13 7.30", "Si 10.44 4.21 7.30", "Si 3.26 0.39 7.30", "Si 1.07 2.31 7.30"]}, "run_times": ["r²SCAN+rVV10 relaxation of the starting surface in our DFT code, with other functionals' single points (120 atoms): 302 s on 16 vCPUs (AMD EPYC).", "r²SCAN+rVV10 relaxations of a gas in our DFT code, with other functionals' single points, 5 runs (2 to 4 atoms): 29 to 321 s each on 8 vCPUs (AMD EPYC).", "r²SCAN+rVV10 relaxations with the treatment undone, in our DFT code (120 atoms): 670 s on 16 vCPUs (AMD EPYC).", "HSE06 single points in our DFT code, from r²SCAN+rVV10's states, 2 runs (108 to 120 atoms): 30 to 35 s each on one H100.", "basin hopping on the learned potentials PET-MAD-XS and PET-MAD-S (1.6), 2 runs (108 atoms): 1,191 to 2,754 s each on 16 vCPUs (AMD EPYC).", "r²SCAN+rVV10 relaxations of a coverage's candidates in our DFT code, with other functionals' single points (108 atoms): 823 s on 16 vCPUs (AMD EPYC).", "relaxations with a learned potential, and not DFT, 2 runs (108 atoms): 1 s each on one shared H100.", "a look for atoms to remove, on the learned potential PET-MAD-S (1.6): 1 s on 16 vCPUs (AMD EPYC)."]}